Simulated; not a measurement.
{"formula": "Li4BeH6", "space_group": "Cc", "property": "relaxed structure and formation energy", "method": {"name": "r²SCAN", "program": "dft", "known_error": "On compounds other than oxides and halides in our tests, it missed measured formation enthalpies by 0.06 eV per atom and volumes by 1.6% on average. Its competing phases and elements may have used any of our builds. Put on one zero, their energies agreed within 0.13 meV per atom in nine of ten, but about one magnetic run in fifty ended in another state."}, "notes": ["A learned potential took the relaxation's first steps, and DFT finished it. No distortion of lower symmetry was looked for, except any that an order of spins or orbitals brings, so the crystal may be unstable against one.", "The hull is built from a list of measured and predicted phases of these elements, in the same method. Most of those were relaxed by a learned potential and then loosely by DFT, which in a few left the potential's cell as it was.", "The formation energy leaves out zero-point energy, which matters with so much hydrogen.", "A label such as Li1 counts that element's sites, in the structure's order.", "The formation energy is relative to bcc Li, hcp Be and H₂ molecules.", "Our list of phases has no other structure of this formula, so none was compared.", "The gap in r²SCAN is typically 20 to 30% too narrow, by our tests."], "structure": {"cell": {"a": 9.112, "b": 5.125, "c": 9.211, "beta": 112.44}, "sites": [["Li", "4a", 0, 0.0921, 0], ["Li", "4a", 0.1278, 0.3075, 0.3455], ["Li", "4a", 0.3072, 0.3757, 0.6847], ["Li", "4a", 0.346, 0.1098, 0.9927], ["Be", "4a", 0.0662, 0.2222, 0.7494], ["H", "4a", 0.1077, 0.4534, 0.6841], ["H", "4a", 0.1295, 0.26, 0.9165], ["H", "4a", 0.1387, 0.0013, 0.2106], ["H", "4a", 0.3207, 0.244, 0.505], ["H", "4a", 0.3978, 0.2944, 0.1836], ["H", "4a", 0.4473, 0.2853, 0.8818]], "relaxed_in": "r²SCAN", "before_relaxation": {"source": "a calculated one from the Alexandria database", "space_group": "Cc", "cell": {"a": 9.076, "b": 5.097, "c": 9.188, "beta": 112.65}, "sites": [["Li", "4a", 0, 0.0937, 0], ["Li", "4a", 0.1265, 0.3084, 0.3448], ["Li", "4a", 0.3054, 0.3745, 0.6837], ["Li", "4a", 0.3451, 0.1109, 0.9919], ["Be", "4a", 0.0651, 0.2222, 0.749], ["H", "4a", 0.1045, 0.4548, 0.6808], ["H", "4a", 0.1297, 0.2654, 0.9168], ["H", "4a", 0.1398, 0.0021, 0.2113], ["H", "4a", 0.3199, 0.2436, 0.5046], ["H", "4a", 0.3953, 0.2938, 0.184], ["H", "4a", 0.4468, 0.2856, 0.8815]]}}, "values": {"formation_energy_eV_per_atom": -0.378, "energy_above_hull_meV_per_atom": 20, "cohesive_energy_eV_per_atom": 2.57, "band_gap_eV": 5.12, "gap_is_direct": false, "least_direct_gap_eV": 5.33, "density_g_per_cm3": 0.72, "volume_Å3_per_atom": 9.03, "magnetic_order": "none", "dimensions_of_bonding": 3, "is_polar": true, "nearest_neighbours_Å": {"Be–H": 1.42, "Li–H": 1.83}, "neighbours": {"Li1 and Li3": "4 H at 1.83 to 1.92 Å [LiH₄, with angles of 95 to 123°]", "Li2 and Li4": "5 H (4 at 1.84 to 2.03 and 1 at 2.31 to 2.38 Å)", "Be": "4 H (1 at 1.42, 1 at 1.43 and 2 at 1.44 Å) [BeH₄ tetrahedron, angles 106 to 113°]", "H1 and H2": "1 Be at 1.44 Å and 3 Li (2 at 1.85 to 1.98 and 1 at 2.31 to 2.38 Å)", "H3 and H5": "1 Be at 1.42 to 1.43 Å and 2 Li at 1.88 to 2.03 Å", "H4 and H6": "4 Li at 1.83 to 1.87 Å"}, "shortest_distances_of_other_pairs_Å": {"Li–Be": 2.56, "Li–Li": 2.83}, "lowest_mixture_of_other_formulas": [{"formula": "Li2BeH4", "space_group": "P2_1/c", "share_of_atoms": 0.636, "formation_energy_eV_per_atom": -0.357, "structure_is_from": "the Materials Project"}, {"formula": "LiH", "space_group": "Fm-3m", "share_of_atoms": 0.364, "formation_energy_eV_per_atom": -0.468, "structure_is_from": "the Materials Project"}], "energy_above_that_mixture_meV_per_atom": 20}, "notes_on_the_results": {"notes": ["Through their 4 H, Li1 and Li3 each share corners with 9 Li (Li–H–Li 99 to 132°) and 2 Be. Through their 5 H, Li2 and Li4 each share an edge with 1 Be, and corners with 11 Li (Li–H–Li 99 to 132°) and 1 Be. Through its 4 H, Be shares edges with 2 Li, and corners with 6 Li.", "The relaxed crystal is itself among the listed phases, one from Alexandria.", "No moments survive from a start with parallel spins.", "The band gap is indirect, from a point near k = (0, 0.68, 0) to Γ. The least direct gap lies at a point near k = (0.44, 0.05, −0.23). Here k is in the reciprocal axes of the conventional cell."]}, "run_times": {"relaxation_and_ground_state": ["The learned potential PET-MAD, first guess at the structure, which DFT may not use (22 atoms): 15 s on 4 vCPUs (AMD EPYC).", "r²SCAN single point, 2 runs (22 atoms): 4 s (64 k-points, spin-polarised) and 10 s (192 k-points) on 16 vCPUs.", "r²SCAN relaxation (22 atoms, 64 k-points, 6 steps): 10 s on 16 vCPUs (Intel Xeon).", "r²SCAN single point with band energies, 3 runs (22 atoms, 64 k-points): from 5 s (bands at 78 k-points) to 7 s (bands at 45 k-points) on 16 vCPUs, summing to 17 s.", "Together these used 12 vCPU-minutes."]}}